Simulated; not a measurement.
{"formula": "Ga4As3N", "space_group": "P-43m", "property": "core-level shift in X-ray photoemission", "of": {"line": "Ga 2p", "reference": "gallium, in space group 64"}, "method": {"name": "r²SCAN without spin–orbit coupling, with a core electron taken out of one atom in a supercell of 32 atoms, and the valence electrons relaxed (ΔSCF). Our own script subtracts the reference crystal's result", "program": "VASP 6.6.1", "known_error": "In our tests on 43 lines of metals it missed the measured shifts by 0.3 eV on average, and Pd's and Pt's in intermetallics were about 0.6 too high."}, "notes": ["A positive shift is a higher binding energy than the reference's. The initial-state part is from the level's depth in the ground state, and the screening part is positive where the hole is screened less well than in the reference. Satellites, vibrations and surfaces are left out.", "The level's depth is from the crystal's own cell, and the screening part from two runs of the supercell with the same settings, with the hole and without. There the hole's atom is a species of its own, and the others may have softer PAW files.", "The reference was calculated at its measured structure."], "caution": "Some of these results are doubtful; see the notes after them.", "values": {"binding_energy_from_the_fermi_level_eV": 1116.55, "binding_energy_shift_eV": 0.15, "initial_state_part_eV": -0.29, "screening_part_eV": 0.44, "counted_from": "the Fermi level", "reference_counted_from": "the Fermi level"}, "structure": {"cell": {"a": 5.374}, "sites": [["Ga", "4e", 0.2226, 0.2226, 0.2226], ["As", "3c", 0, 0.5, 0.5], ["N", "1a", 0, 0, 0]], "relaxed_in": "r²SCAN", "starting_structure": "an ordered model of a disordered alloy, made by putting other elements into a structure from the Materials Project or the Crystallography Open Database and relaxing it with the learned potential PET-OMat"}, "ground_state": {"method": "r²SCAN", "program": "our DFT code", "energy_above_hull_meV_per_atom": 221, "magnetic_order": "none"}, "notes_on_the_results": {"notes": ["The crystal has too few states at the Fermi level to take the hole's electron, so the supercell is left charged, with no correction for that. The energies may be too low by 0.1 to 0.3 eV.", "The remaining notes are on the crystal's structure and ground state.", "The ground state's bands, in r²SCAN, touch or overlap only slightly, and that functional can close a real gap."]}, "run_times": {"this_property": ["VASP, r²SCAN ground state with its core levels, 2 runs: 47 s (8 atoms, 9×9×9 k-mesh) and 2.0 min (4 atoms, 2,700 k-points) on 16 vCPUs (AMD EPYC).", "VASP, r²SCAN ΔSCF core-level binding energy from a ground state and a core-hole run, 3 runs (32 atoms): from 1.7 min (32 k-points) to 2.7 min (36 k-points) on 16 vCPUs (AMD EPYC), summing to 6.4 min.", "Together these used 2.4 vCPU-hours.", "Its runs, timed or not, include those on its reference."]}}